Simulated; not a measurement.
{"formula": "InCrF6", "space_group": "C2/m", "property": "Bader charges", "method": {"name": "r²SCAN+U+rVV10 (U = 1 eV on Cr), with Bader's analysis of the density", "program": "our DFT code", "known_error": "In our tests on over 100 crystals, our DFT code's and VASP's mean charges of an element differed by 0.01 e in the median, and by about 0.3 e at most, in perchlorates, where our DFT code's match a calculation with all the electrons."}, "notes": ["A Bader charge is not an oxidation state: in a salt it's usually smaller, and in an alloy it also counts how the atoms share the space.", "Our own script averages the atoms' charges, and gives any maximum of the density on a bond between two like atoms of a non-metal or metalloid to those atoms.", "The remaining notes are on the crystal's structure and ground state.", "In our tests on five chlorides and bromides, the gap in r²SCAN with a U was up to 1.5 eV too narrow. We have tested no fluoride, whose gap may be several eV too narrow.", "r²SCAN+U+rVV10 can choose the wrong magnetic order, or give one to a crystal that really has none."], "caution": "The crystal's structure or ground state is in some doubt; see the notes after the results.", "structure": {"cell": {"a": 5.073, "b": 8.087, "c": 5.015, "beta": 102.94}, "sites": [["In", "2a", 0, 0, 0], ["Cr", "2d", 0, 0.5, 0.5], ["F", "4i", 0.2416, 0, 0.7208], ["F", "8j", 0.2192, 0.345, 0.7449]], "relaxed_in": "r²SCAN+U+rVV10 (U = 1 eV on Cr)", "starting_structure": "a calculated one from the Alexandria database"}, "values": {"mean_charges_e": {"In": 2.23, "Cr": 2.08, "F": -0.72}, "mean_basin_volumes_Å3": {"In": 11.3, "Cr": 7.5, "F": 13.6}}, "ground_state": {"method": "r²SCAN+U+rVV10", "program": "our DFT code", "energy_above_hull_meV_per_atom": 66, "magnetic_order": "ferromagnetic", "kind_of_order_is_decided_in_this_method": false}, "notes_on_the_results": {"notes": ["The remaining notes are on the crystal's structure and ground state.", "Another structure of this formula, one from Alexandria in space group R-3, lies 65 meV per atom below the crystal.", "The magnetic order is undecided, since the lowest states are too close to rank with confidence."]}, "run_times": {"this_property": ["Our DFT code, r²SCAN+U+rVV10 single point with Bader charges (8 atoms, 8×8×8 k-mesh, spin-polarised): 22 s on 16 vCPUs (AMD EPYC)."]}}